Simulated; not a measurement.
{"formula": "Ti2SnTaO8", "space_group": "Cmmm", "property": "orbital make-up of the electronic states", "method": {"name": "r²SCAN+U (U = 1.4 eV on Ti), with Löwdin's projections of the states", "program": "our DFT code", "known_error": "In our tests on eleven compounds of Cr to Ni, VASP's U, which acts on other orbitals than our DFT code's, gave the d states 1 to 9 points more of the valence edge, in one made the lowest empty state another band's, and moved the d states' centre up by up to 0.4 eV and the anion's p down by up to 0.6 in the five where those were compared, while another choice of orbitals often changes a share by 10 to 60% of itself."}, "notes": ["Our DFT code projects the states on free atoms' orbitals, made orthogonal by Löwdin's method, and our own script averages over energy, so counts and shares are approximate.", "A shell's centre is the mean energy of the middle 80% of its filled states, over all its element's atoms, and its marks are the means around their 10% and 90% points. Its count includes its share of the bonds, so a formally empty shell has one too.", "What a shell has below the lowest energy that is counted, as in the 2s bands of N, O and F, is left out, so its count can be short.", "Energies are from the valence-band top, and states are counted down to −12 eV, or −17 for Sn 5s. A shell may have gaps between its marks, so its centre is a mean and needn't be a level. Weight in a distant band can pull a mark far out, and the centre too.", "The U lowers the filled states of the shell that it acts on and raises the empty ones, so these figures depend on its size.", "The shares of the highest filled and the lowest empty state are means over any states that are degenerate with them. Those within 0.3 eV can differ, since a flatter band nearby can outweigh that state.", "The rest of the states lies in shells that aren't named, such as most elements' outer s, or in no orbital, as between the atoms. Most metals' empty p shells aren't projected on, so their neighbours' counts and shares take in part of that weight.", "These states are calculated without spin–orbit coupling, which would split Sn 5p and Ta 5d.", "The remaining notes are on the crystal's structure and ground state.", "r²SCAN+U can choose the wrong magnetic order, or give one to a crystal that really has none.", "A U can give moments to a compound with one d electron that really has none, as it does the metal SrVO₃, and VO₂, whose ions really pair."], "caution": "The crystal's structure or ground state is in some doubt; see the notes after the results.", "values": {"filled_shells": {"Ti 3d": {"electrons_per_atom": 1.9, "centre_eV": -4.69, "lower_mark_eV": -7.4, "upper_mark_eV": -0.1}, "Sn 5s": {"electrons_per_atom": 0.6, "centre_eV": -9.08, "lower_mark_eV": -9.7, "upper_mark_eV": -4.8}, "Sn 5p": {"electrons_per_atom": 0.8, "centre_eV": -6.83, "lower_mark_eV": -7.8, "upper_mark_eV": -4.8}, "Ta 5d": {"electrons_per_atom": 2.2, "centre_eV": -6.59, "lower_mark_eV": -8.1, "upper_mark_eV": -4.4}, "O 2p": {"electrons_per_atom": 5.0, "centre_eV": -5.1, "lower_mark_eV": -7.5, "upper_mark_eV": -3.3}}, "shares_within_0.3_eV_of_the_valence_band_top_percent": {"Ti 3d": 81, "O 2p": 11, "Sn 5s": 3, "Ta 5d": 3, "the rest": 2}, "shares_within_0.3_eV_of_the_conduction_band_bottom_percent": {"Ti 3d": 74, "Ta 5d": 10, "O 2p": 9, "Sn 5s": 4, "the rest": 2}, "shares_of_the_highest_filled_state_percent": {"Ti 3d": 83, "O 2p": 12, "Ta 5d": 1, "Sn 5s": 1, "the rest": 2}, "shares_of_the_lowest_empty_state_percent": {"Ta 5d": 47, "Ti 3d": 26, "Sn 5s": 14, "O 2p": 5, "the rest": 7}}, "structure": {"cell": {"a": 6.606, "b": 6.658, "c": 6.165}, "sites": [["Ti", "4k", 0, 0, 0.2489], ["Sn", "2b", 0.5, 0, 0], ["Ta", "2c", 0.5, 0, 0.5], ["O", "4g", 0.1933, 0, 0], ["O", "4h", 0.2, 0, 0.5], ["O", "8n", 0, 0.3004, 0.2602]], "relaxed_in": "r²SCAN+U (U = 1.4 eV on Ti)", "starting_structure": "a calculated one from the Alexandria database"}, "ground_state": {"method": "r²SCAN+U", "program": "our DFT code", "energy_above_hull_meV_per_atom": 66, "magnetic_order": "antiferromagnetic"}, "notes_on_the_results": {"notes": ["The remaining notes are on the crystal's structure and ground state.", "In its magnetic order, a distortion shifts atoms by up to 0.07 Å, which is averaged out in the structure that is given."]}, "run_times": {"this_property": ["Our DFT code, r²SCAN+U single point with density of states (48 atoms, 75 k-points, 384-point k-mesh for the density of states, spin-polarised): 5.3 min on 16 vCPUs (AMD EPYC)."]}}